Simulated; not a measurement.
{"formula": "C12H7Cl3", "space_group": "P-1", "property": "orbital make-up of the electronic states", "method": {"name": "r²SCAN+rVV10, with Löwdin's projections of the states", "program": "our DFT code", "known_error": "In our tests on 61 crystals, our DFT code and VASP agreed within 0.05 eV on a centre and 1 point on a share nine times in ten, but another choice of orbitals often changes a share by 10 to 60% of itself, and typically moves a centre by 0.1 eV, or by 0.3 for an early metal's d and 0.7 for a metal's p."}, "notes": ["Our DFT code projects the states on free atoms' orbitals, made orthogonal by Löwdin's method, and our own script averages over energy, so counts and shares are approximate.", "A shell's centre is the mean energy of the middle 80% of its filled states, over all its element's atoms, and its marks are the means around their 10% and 90% points. Its count includes its share of the bonds, so a formally empty shell has one too.", "Energies are from the valence-band top, and states are counted down to −12 eV, or −17 for C 2p and Cl 3p. A shell may have gaps between its marks, so its centre is a mean and needn't be a level. Weight in a distant band can pull a mark far out, and the centre too.", "The shares of the highest filled and the lowest empty state are means over any states that are degenerate with them. Those within 0.3 eV can differ, since a flatter band nearby can outweigh that state.", "The rest of the states lies in shells that aren't named, such as most elements' outer s, or in no orbital, as between the atoms.", "The remaining notes are on the crystal's structure and ground state.", "In a crystal of molecules, the gap in r²SCAN+rVV10 was typically 35 to 45% narrower than by G₀W₀ in our tests."], "structure": {"cell": {"a": 3.771, "b": 11.356, "c": 12.99, "alpha": 109.76, "beta": 93.7, "gamma": 98.73}, "sites": [["C", "2i", -0.0053, 0.0555, 0.2018], ["C", "2i", 0.0405, 0.7055, 0.8674], ["C", "2i", 0.0447, 0.2886, 0.2373], ["C", "2i", 0.0563, 0.8243, 0.7315], ["C", "2i", 0.072, 0.0473, 0.7629], ["C", "2i", 0.0831, 0.402, 0.1078], ["C", "2i", 0.1771, 0.8101, 0.6292], ["C", "2i", 0.1922, 0.0323, 0.661], ["C", "2i", 0.2448, 0.9132, 0.5941], ["C", "2i", 0.2505, 0.3986, 0.3167], ["C", "2i", 0.2933, 0.5085, 0.1878], ["C", "2i", 0.3739, 0.5071, 0.2935], ["H", "2i", 0.015, 0.4028, 0.026], ["H", "2i", 0.0211, 0.1389, 0.8145], ["H", "2i", 0.0988, 0.0434, 0.1239], ["H", "2i", 0.2216, 0.7177, 0.5771], ["H", "2i", 0.244, 0.1133, 0.6342], ["H", "2i", 0.3224, 0.3982, 0.3986], ["H", "2i", 0.3408, 0.9002, 0.5148], ["Cl", "2i", 0.3149, 0.8312, 0.9719], ["Cl", "2i", 0.3684, 0.3621, 0.604], ["Cl", "2i", 0.4513, 0.6401, 0.1548]], "relaxed_in": "r²SCAN+rVV10", "starting_structure": "a measured one from the Crystallography Open Database"}, "values": {"filled_shells": {"C 2p": {"electrons_per_atom": 3.0, "centre_eV": null, "lower_mark_eV": null, "upper_mark_eV": -1.0}, "H 1s": {"electrons_per_atom": 0.7, "centre_eV": -5.79, "lower_mark_eV": -9.8, "upper_mark_eV": -2.9}, "Cl 3p": {"electrons_per_atom": 5.1, "centre_eV": -3.59, "lower_mark_eV": -7.0, "upper_mark_eV": -1.8}}, "shares_within_0.3_eV_of_the_valence_band_top_percent": {"C 2p": 89, "Cl 3p": 10, "the rest": 1}, "shares_within_0.3_eV_of_the_conduction_band_bottom_percent": {"C 2p": 88, "Cl 3p": 3, "H 1s": 1, "the rest": 8}, "shares_of_the_highest_filled_state_percent": {"C 2p": 91, "Cl 3p": 8, "the rest": 1}, "shares_of_the_lowest_empty_state_percent": {"C 2p": 86, "Cl 3p": 2, "H 1s": 1, "the rest": 11}}, "ground_state": {"method": "r²SCAN+rVV10", "program": "our DFT code", "energy_above_hull_meV_per_atom": 193, "magnetic_order": "none"}, "notes_on_the_results": {"notes": ["Part of C 2p lies far down, among the s bands, which pull its lower mark down to −12.0 eV, and can pull its centre too, which comes out at −5.41 eV, so neither is given as a value."]}, "run_times": {"this_property": ["Our DFT code, r²SCAN+rVV10 single point with density of states (44 atoms, 63 k-points, 450-point k-mesh for the density of states): 1.7 min on 16 vCPUs (AMD EPYC)."]}}